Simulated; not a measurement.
{"material": "amorphous Sn₇₁In₂₀Ga₉ oxide", "nominal_atomic_percent": {"Ga": 3.15, "In": 7.01, "O": 64.97, "Sn": 24.87}, "how_its_cells_were_made": "The learned potential PET-MAD-S 1.6 cooled 6 melts of about 100 atoms (starting temperature 3400 to 3800 K) at 75 to 84 K/ps, with its pressure corrected to DFT's, to 45% of their starting temperature, and then to 300 K in a few ps. VASP, in r²SCAN+rVV10 without spin, then relaxed each glass's atoms and volume at 0 K. Springs kept the hot anions from pairing. So fast a quench leaves more disorder than a real glass has, and the composition may really crystallise or unmix.", "cell": "Number 4 of 6. One cell's values scatter about the glass's.", "atoms_in_the_cell": {"Ga": 3, "In": 7, "O": 65, "Sn": 25}, "structure": {"method": "A learned potential's quench, last relaxed in r²SCAN+rVV10 by our DFT code.", "cubic_cell_side_angstrom": 10.794, "positions_angstrom": {"Ga": [[9.23, 9.27, 3.22], [3.93, 8.07, 0.97], [10.37, 1.18, 8.26]], "In": [[6.35, 10.32, 2.73], [3.65, 2.99, 10.56], [3.63, 8.57, 8.35], [7.15, 10.7, 6.69], [8.91, 4.82, 4.11], [3.66, 2.15, 3.43], [9.87, 3.78, 10.21]], "O": [[0.39, 10.19, 8.26], [0.54, 4.83, 0.51], [5.68, 2.42, 2.86], [4.13, 6.6, 7.83], [4.54, 7.69, 10.04], [10.53, 4.87, 5.59], [5.07, 7.12, 2.15], [0.39, 10.67, 0.31], [10.15, 1.82, 4.73], [5.82, 8.73, 4.33], [2.84, 0.23, 5.82], [3.36, 2.42, 8.27], [2.44, 9.08, 0.37], [7.74, 6.58, 3.89], [6.57, 9.93, 9.33], [8.54, 3.88, 8.18], [8.98, 5.69, 1.94], [7.63, 8.77, 7.15], [8.77, 1.37, 9.43], [7.17, 0.47, 4.62], [7.75, 3.76, 10.66], [4.45, 0.22, 3.42], [8.52, 6.28, 6.3], [1.75, 7.74, 8.9], [6.35, 4.86, 2.26], [0.36, 7.66, 6.1], [1.32, 6.31, 3.56], [3.43, 1.02, 0.59], [4.89, 4.73, 0.14], [6.92, 6.63, 8.37], [7.22, 0.89, 1.2], [2.77, 6.43, 1.08], [5.6, 2.02, 10.28], [8.81, 8.95, 4.99], [5.82, 4.22, 8.36], [2.26, 4.92, 6.47], [3.09, 7.92, 5.5], [3.27, 3.54, 1.88], [1.44, 1.13, 2.9], [2.2, 2.73, 4.78], [7.1, 6.99, 10.77], [0.19, 7.3, 0.17], [3.6, 5.13, 4.14], [9.13, 9.36, 10.32], [10.65, 8.17, 2.84], [2.71, 4.53, 9.44], [0.46, 9.94, 5.13], [6.28, 1.57, 7.55], [7.75, 8.8, 2.22], [9.74, 7.83, 8.32], [0.05, 4.08, 3.11], [0.34, 5.15, 8.58], [3.85, 10.58, 8.8], [5.06, 10.07, 6.53], [9.2, 0.32, 6.97], [4.81, 2.28, 5.44], [2.58, 9.24, 3.22], [9.53, 0.12, 2.46], [5.08, 9.62, 1.15], [9.79, 2.26, 0.94], [7.53, 3.85, 5.5], [8.25, 2.95, 3.15], [5.9, 6.13, 5.84], [0.47, 2.52, 9.33], [0.77, 1.99, 6.97]], "Sn": [[10.33, 6.18, 7.12], [1.1, 1.07, 5.22], [7.2, 7.72, 5.41], [2.06, 10.62, 1.53], [5.43, 5.98, 9.51], [7.12, 2.65, 9.03], [7.74, 8.29, 9.27], [4.25, 1.11, 7.09], [7.18, 6.8, 1.96], [0.08, 6.24, 1.91], [1.27, 8.2, 4.34], [9.09, 0.38, 0.45], [7.18, 5.01, 7.1], [5.11, 0.04, 10.4], [10.01, 9.3, 6.7], [4.05, 9.63, 4.78], [0.41, 9.0, 9.91], [1.69, 3.51, 7.98], [6.65, 2.35, 4.62], [1.67, 6.08, 10.13], [1.46, 4.54, 4.55], [10.23, 2.09, 2.83], [4.27, 5.27, 2.09], [7.02, 3.03, 1.53], [3.91, 6.06, 5.93]]}}, "density": {"method": "The volume that VASP's r²SCAN+rVV10 gave after the learned potential's quench.", "known_error": "It was 4% from the measured density (root mean square) in 45 oxide glasses and dense films.", "g_per_cm3": 6.63}, "thermal_conductivity": {"method": "Calculated by the harmonic theory of Allen and Feldman, in r²SCAN+rVV10 without spin, by our plane-wave PAW DFT code. That relaxed the cell's atoms again at its volume, to 0.003 eV/Å, and found its force constants by perturbation theory, at 500 eV and Γ. They were interpolated to 4×4×4 wavevectors, with the long-ranged forces of the Born charges. A mode's diffusivity sums its couplings to the others by the heat flux, and we gave that sum's delta function a Gaussian's standard deviation of 1.1 meV, which is four spacings of the lower half of the modes. The modes have Bose–Einstein statistics, and the structure is frozen at every temperature. Anharmonicity, the long free paths of sound waves, any electrons' heat and a film's interfaces are left out.", "known_error": "It usually reads low, and it failed its check on films. For about 55 bulk oxide glasses at room temperature, it gave a median 0.8 of the measured value, and 0.65 to 1.1 for eight in ten. About a quarter of those were measured as diffusivities, which we multiplied by our own heat capacities. For 19 oxide and nitride films the median was 0.8 too, but that range was 0.5 to 1.6, and it predicted the changes between one laboratory's films no better than assuming none. In–Zn and In–Ga–Zn oxides read 0.45 to 0.75, and no oxide of Hf or Zr could be checked. Other temperatures are nearly unchecked, and the cold values can be much lower still, as Si₃N₄'s was at 100 K.", "at_300_k_w_per_m_k": 0.839, "along_x_y_and_z_at_300_k_w_per_m_k": [0.787, 0.87, 0.86], "by_temperature_w_per_m_k": {"100 K": 0.451, "150 K": 0.604, "200 K": 0.711, "250 K": 0.786, "300 K": 0.839, "400 K": 0.904, "500 K": 0.94, "600 K": 0.962}}, "dielectric_response": {"method": "Perturbation theory in r²SCAN+rVV10 by our DFT code, on a shifted 2×2×2 mesh, with the ions' part from the harmonic modes at Γ. One soft mode can dominate that part in a cell.", "known_error": "These weren't themselves checked against measurements. In 356 oxide cells both constants were a median 2% above those of a method in VASP, whose static constant erred by about 25% against measured oxides. That one was 1.6 to 1.8 times too high for five of nine films with much La or Zr, and only 0.4 to 0.6 of the four highest measured constants, those of Nb₂O₅, SrTa₂O₆, LaLuO₃ and a bismuth borate.", "electronic_dielectric_constant": 4.35, "static_dielectric_constant": 16.8, "mean_born_charges_e": {"Ga": 3.09, "In": 3.42, "O": -2.1, "Sn": 4.12}}, "run_times": ["r²SCAN+rVV10 relaxation, perturbation theory with a field and Allen–Feldman sums in our DFT code (100 atoms): 662 s on 16 vCPUs (AMD EPYC)."]}